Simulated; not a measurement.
{"formula": "LaAlMoO6", "space_group": "P312", "property": "effective masses", "method": {"name": "r²SCAN without spin–orbit coupling or phonons, as the bare bands' conductivity masses, averaged over each edge's carriers at 300 K", "program": "The DFT code and BoltzTraP2 26.3.1"}, "notes": ["A carrier's mass is the harmonic mean over directions.", "The distance to the next band is the least at one k-point, among the states within 0.1 eV of the edge.", "The remaining notes are on the crystal's structure and ground state.", "The gap in r²SCAN is typically 20 to 30% too narrow, by our tests."], "caution": "Some of these results are doubtful; see the notes after them.", "values": {"electron_mass_mₑ": 1.5, "electron_masses_by_direction_mₑ": {"in the ab plane": 1.3, "along c": 1.9}, "electron_density_of_states_mass_mₑ": 1.4, "effective_density_of_conduction_states_at_300_K_per_cm3": 4.1e+19, "conduction_bottom_at": "Γ", "distance_to_the_next_conduction_band_eV": 0.53, "hole_mass_mₑ": 3.4, "hole_masses_by_direction_mₑ": {"in the ab plane": 5.8, "along c": 1.9}, "hole_density_of_states_mass_mₑ": 3.8, "effective_density_of_valence_states_at_300_K_per_cm3": 1.8e+20, "valence_top_at": "Γ", "distance_to_the_next_valence_band_eV": 0.09}, "structure": {"cell": {"a": 5.056, "c": 5.174}, "sites": [["La", "1a", 0, 0, 0], ["Al", "1d", "1/3", "2/3", 0.5], ["Mo", "1f", "2/3", "1/3", 0.5], ["O", "6l", 0.0021, 0.3815, 0.7061]], "relaxed_in": "r²SCAN", "starting_structure": "a calculated one from the Alexandria database"}, "ground_state": {"method": "r²SCAN", "program": "dft", "energy_above_hull_meV_per_atom": 69, "magnetic_order": "none"}, "notes_on_the_results": {"on_the_method": {"known_error": "We have no test on bands as narrow as its holes', whose masses depend strongly on the functional, and whose real carriers often hop as small polarons, while in our tests the electrons' masses of 12 semiconductors were 8% off HSE06's."}}, "run_times": {"this_property": ["r²SCAN single point with band energies, 2 runs (9 atoms, 96 k-points): 5 s (bands at 11 k-points) and 9 s (bands at 65 k-points) on 4 vCPUs (Intel Xeon).", "r²SCAN single point with band energies, 3 runs (9 atoms, 96 k-points): from 6 s (bands at 252 k-points) to 6 s (bands at 320 k-points) on 16 vCPUs (AMD EPYC), summing to 18 s.", "BoltzTraP2, band interpolation and Boltzmann transport (9 atoms, 6 bands, 300 irreducible k-points): 7 s on 4 vCPUs (AMD EPYC).", "Together these used 6.2 vCPU-minutes."]}}